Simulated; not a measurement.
{"subject": "Diffusion of one Ni adatom at an A step (with a square microfacet) of Re(0001)", "series": ["Adatoms at an A step (with a square microfacet) of Re(0001), in which the adatom changes", "Ni adatoms at an A step (with a square microfacet) of metals' close-packed faces, in which the substrate's metal changes"], "substrate": "The cell has Re₁₀₈ and one adatom, in 8.25 × 19.58 Å at 90°, and is 24.9 Å high. It was cut from the hcp crystal (a = 2.752 Å in r²SCAN+rVV10, and r²SCAN+rVV10's c/a of 1.618), with close-packed rows along x, and its lowest 54 atoms are held. The slab is the vicinal (1 0 -1 8) face, whose straight steps have no kinks and lie only four or five rows apart. The clean slab was relaxed in each semilocal method, also from one random shake, which found nothing lower by over 0.02 eV. No other reconstruction was tried, whatever the real face does.", "method": {"r²SCAN+rVV10": "Plane-wave PAW in the DFT code, with a cutoff of 510 eV (the middle of a smooth one), 4 × 2 k-points shifted off Γ, Gaussian smearing of 0.15 eV extrapolated to zero, and a dipole correction. Spin is collinear, with a free moment. Each site and saddle is converged to 0.03 eV/Å on DFT's own forces, and each saddle's DFT curvature along its path is negative or nearly zero, unless a doubt says otherwise. Forces had an SCF tolerance of 1e-6 eV an atom, which is looser than the default. Each energy had the default, and the program's search for lower electronic states.", "PBEsol": "Converged in the same way at its own lattice constant (-0.0%), with a cutoff of 420 eV. Its points began at r²SCAN+rVV10's, and it had no search of its own for other sites or paths.", "RPBE": "Converged in the same way at its own lattice constant (+1.2%), with a cutoff of 420 eV. Its points began at r²SCAN+rVV10's, and it had no search of its own for other sites or paths.", "search": "The learned potential PET-OMat-S v1.0.0, corrected to this case's 43 r²SCAN+rVV10 points, proposed the structures. From 18 unlike places it found 8 sites and traced 4 paths between sites, and 2 exchanges with one surface atom, of which DFT followed the lowest if it came within about 0.6 eV of the hops. Every energy here is DFT's, but which sites a saddle joins, and the stability of each point in other directions, rest on that corrected potential.", "left_out": "The energies have no zero-point or thermal part, and no spin–orbit coupling. The cell is neutral, and the surface has no defects but those named."}, "known_errors": ["Against 5 measured barriers along steps, r²SCAN+rVV10's median error is 35% (0.27 eV), and against 10 measured Ehrlich–Schwoebel barriers it is 0.15 eV (120% of their mean size), with 0.68 eV the worst. PBEsol's are 39% and 136%, and RPBE's 30% and 98%. Always guessing the median measured value would err by 18% and 0.05 eV (44%), so both miss our marks. It was noticed afterwards that one measured descent probably counts from a trap at the step's brink. Counted so, r²SCAN+rVV10's median error falls to 0.10 eV (85%), which still misses. Real steps have kinks, at which descent can be easier. On flat faces, mostly of metals, r²SCAN+rVV10's barriers have a median error of 26% against 87 measurements, which misses our mark of 20%.", "Against 26 measured adsorption energies of metal atoms, nearly all on metals, r²SCAN+rVV10's median error is 26% (0.53 eV; always guessing the measured median gives 15%), and it binds too strongly in 21. That misses our mark of 10%.", "A harder search from other starts, begun on another potential, was made for 7 random cases of this sort (1 slower one had not ended, and may do worse). It changed none of 27 barriers by over 0.03 eV, and 1 more had a value in only one of the searches. Rearranged structures are only met by chance, and it met one over 0.1 eV below the usual search's lowest in none of those cases.", "In 4 random cases at steps, one more layer with a finer k-mesh and more vacuum changed barriers by a mean of 0.02 eV (4% of their mean size) and at most 0.05 eV, and adsorption energies by a mean of 0.01 eV (1% or less of their mean size) and at most 0.01 eV. It changed one case's Ehrlich–Schwoebel barriers by more, from +0.09 to -0.06 eV by a hop, and from -0.07 to -0.16 by exchange. Wider terraces weren't tried. "], "meanings": "An adsorption energy is from the clean slab and the free atom, and is negative where the atom binds. The terrace's hop runs along the step, between the first and second rows behind the edge's own. A barrier for descending counts from the lowest site at the brink, or from the terrace's if the brink has none. An Ehrlich–Schwoebel barrier is the descent's saddle less that of the terrace's hop. In an exchange the adatom takes the place of an atom of the edge, and pushes it out to the step's foot. Exchange on the terrace and along the foot isn't covered, though on some (100) faces it is the terrace's easier move.", "energies_eV": {"barrier for hopping on the terrace": {"r²SCAN+rVV10": 0.365, "PBEsol": 0.401, "RPBE": 0.358}, "barrier for hopping along the step's foot": {"r²SCAN+rVV10": 0.967, "PBEsol": 0.976, "RPBE": 0.871}, "barrier for descending by a hop": {"r²SCAN+rVV10": 0.649, "PBEsol": 0.683, "RPBE": 0.543}, "Ehrlich–Schwoebel barrier, by a hop": {"r²SCAN+rVV10": 0.323, "PBEsol": 0.327, "RPBE": 0.196}, "barrier for descending by exchange": {"r²SCAN+rVV10": 0.653, "PBEsol": 0.744, "RPBE": 0.778}, "Ehrlich–Schwoebel barrier, by exchange": {"r²SCAN+rVV10": 0.326, "PBEsol": 0.388, "RPBE": 0.431}, "energy at the step's foot, from the terrace": {"r²SCAN+rVV10": -0.984, "PBEsol": -0.976, "RPBE": -0.82}, "adsorption energy at the step's foot": {"r²SCAN+rVV10": -5.316, "PBEsol": -6.023, "RPBE": -4.752}}, "agreement_between_methods": ["The barrier for hopping along the step's foot spans 0.105 eV among these 3 methods, or 11% of their mean size.", "The adsorption energy at the step's foot spans 1.271 eV among these 3 methods, or 24% of their mean size.", "Of descent by a hop and descent by exchange, descent by a hop is lower in PBEsol and RPBE, while the two lie within 0.02 eV in r²SCAN+rVV10.", "They agree on the sign of each energy that more than one of them gives."], "rates_per_second": {"about": "At 25, 100, 250 and 400 °C, for crossing one copy of that saddle from the site that its barrier counts from, by transition-state theory with no tunnelling or recrossing. Every method takes r²SCAN+rVV10's prefactors, which treat the adatom alone, on a held slab, as a quantum harmonic oscillator. The prefactors haven't been checked against measurements, and an error of 0.1 eV in a barrier changes a rate 49-fold at 25 °C and 5.6-fold at 400 °C.", "hopping on the terrace": {"prefactor": "4.1e12, 4.1e12, 4.0e12, 4.0e12 (from vibrations of 3.8, 4.1 and 7.4 THz at the site, and 4.3 and 6.5 THz across the saddle)", "r²SCAN+rVV10": "2.8e6, 4.8e7, 1.2e9, 7.5e9", "PBEsol": "6.9e5, 1.6e7, 5.5e8, 4.0e9", "RPBE": "3.7e6, 6.0e7, 1.4e9, 8.4e9", "fastest_over_slowest": "5.3, 3.8, 2.6, 2.1"}, "hopping along the step's foot": {"prefactor": "6.9e12, 6.9e12, 6.8e12, 6.8e12 (from vibrations of 4.3, 4.7 and 6.7 THz at the site, and 2.8 and 7.2 THz across the saddle)", "r²SCAN+rVV10": "3.1e-4, 6.0e-1, 3.3e3, 3.9e5", "PBEsol": "2.2e-4, 4.5e-1, 2.7e3, 3.3e5", "RPBE": "1.3e-2, 1.2e1, 2.8e4, 2.0e6", "fastest_over_slowest": "60, 26, 10, 6.1"}, "descending by a hop": {"prefactor": "3.9e12, 3.9e12, 3.8e12, 3.8e12 (from vibrations of 3.8, 4.3 and 7.2 THz at the site, and 4.3 and 7.1 THz across the saddle)", "r²SCAN+rVV10": "4.1e1, 6.6e3, 2.1e6, 5.3e7", "PBEsol": "1.1e1, 2.3e3, 1.0e6, 2.9e7", "RPBE": "2.6e3, 1.8e5, 2.3e7, 3.3e8", "fastest_over_slowest": "2.3e2, 78, 22, 11"}, "descending by exchange": {"prefactor": "4.1e12, 4.1e12, 4.0e12, 4.0e12 (assumed to be that for hopping on the terrace, so these rates may be tenfold off or more)", "r²SCAN+rVV10": "3.8e1, 6.2e3, 2.1e6, 5.2e7", "PBEsol": "1.1e0, 3.6e2, 2.8e5, 1.1e7", "RPBE": "2.9e-1, 1.3e2, 1.3e5, 6.0e6", "fastest_over_slowest": "1.3e2, 49, 16, 8.6"}}, "sites_and_saddles_in_r²SCAN+rVV10": {"terrace site": {"nearest_neighbours_A": "1 Re at 2.40, 2 Re at 2.41", "distance_beyond_the_edge's_row_A": -3.13, "height_over_the_edge's_row_A": 1.89, "most_displaced_atom_of_the_slab": "Re, by 0.08 Å", "adatom's_Bader_charge_e": -0.16, "adatom's_Hirshfeld_moment_muB": 0.0, "change_in_the_work_function_eV": -0.19, "atoms_around_the_adatom_A": "Ni 0.00 0.00 0.00; Re 0.00 -1.21 -2.07; Re 1.42 1.19 -1.54; Re -1.42 1.19 -1.54; Re 2.75 -1.14 -2.10; Re -2.75 -1.14 -2.10; Re 0.00 3.49 -1.14; Re 0.00 0.85 -3.75"}, "saddle on the terrace": {"energy_over_the_terrace_site_eV": 0.365, "nearest_neighbours_A": "1 Re at 2.36, 1 Re at 2.38, 1 Re at 2.78", "distance_beyond_the_edge's_row_A": -3.61, "height_over_the_edge's_row_A": 1.96, "most_displaced_atom_of_the_slab": "Re, by 0.12 Å", "adatom's_Bader_charge_e": -0.09, "adatom's_Hirshfeld_moment_muB": 0.81, "cell's_moment_muB": 1.09, "change_in_the_work_function_eV": -0.21, "adatom's_rough_share_of_the_motion_along_the_path": 0.95, "atoms_around_the_adatom_A": "Ni 0.00 0.00 0.00; Re -0.52 1.74 -1.51; Re 0.95 -0.74 -2.05; Re -1.83 -0.67 -1.98; Re 2.26 1.63 -1.53; Re -3.24 1.65 -1.57; Re -0.47 -2.98 -2.63; Re 0.90 1.33 -3.72"}, "site at the brink": {"energy_over_the_terrace_site_eV": 0.038, "nearest_neighbours_A": "2 Re at 2.40, 1 Re at 2.42", "distance_beyond_the_edge's_row_A": -0.62, "height_over_the_edge's_row_A": 1.78, "most_displaced_atom_of_the_slab": "Re, by 0.14 Å", "adatom's_Bader_charge_e": -0.21, "adatom's_Hirshfeld_moment_muB": 0.0, "change_in_the_work_function_eV": -0.1, "atoms_around_the_adatom_A": "Ni 0.00 0.00 0.00; Re 1.51 1.03 -1.56; Re -1.51 1.03 -1.56; Re 0.00 -1.33 -2.01; Re 2.75 -1.30 -2.05; Re -2.75 -1.30 -2.05; Re 0.00 0.71 -3.71"}, "saddle of the descent by a hop": {"energy_over_the_terrace_site_eV": 0.688, "nearest_neighbours_A": "2 Re at 2.33", "distance_beyond_the_edge's_row_A": 0.83, "height_over_the_edge's_row_A": 1.66, "most_displaced_atom_of_the_slab": "Re, by 0.16 Å", "adatom's_Bader_charge_e": -0.19, "adatom's_Hirshfeld_moment_muB": 0.0, "change_in_the_work_function_eV": -0.11, "adatom's_rough_share_of_the_motion_along_the_path": 0.95, "atoms_around_the_adatom_A": "Ni 0.00 0.00 0.00; Re 1.47 -0.52 -1.73; Re -1.47 -0.52 -1.73; Re 0.00 -2.72 -2.25; Re 1.40 1.62 -3.34; Re -1.40 1.62 -3.34; Re 0.00 -0.72 -3.93"}, "saddle of the descent by exchange": {"energy_over_the_terrace_site_eV": 0.691, "nearest_neighbours_A": "1 Re at 2.33, 1 Re at 2.48, 1 Re at 2.49, 1 Re at 2.52", "distance_beyond_the_edge's_row_A": -0.5, "height_over_the_edge's_row_A": 0.9, "most_displaced_atom_of_the_slab": "Re, by 1.62 Å, with its neighbours 1 Ni at 2.33, 1 Re at 2.42, 1 Re at 2.44, 1 Re at 2.59, 1 Re at 2.60 Å", "adatom's_Bader_charge_e": -0.27, "adatom's_Hirshfeld_moment_muB": 0.0, "change_in_the_work_function_eV": 0.11, "adatom's_rough_share_of_the_motion_along_the_path": 0.51, "atoms_around_the_adatom_A": "Ni 0.00 0.00 0.00; Re 1.26 1.84 -0.67; Re -2.28 0.62 -0.73; Re -1.29 -1.75 -1.20; Re 1.54 -1.60 -1.19; Re -1.20 0.36 -2.91; Re 1.53 0.41 -2.82; Re 3.35 0.62 -0.72; Re -0.04 2.84 -2.48; Re 0.16 -1.91 -3.42"}, "site at the step's foot": {"energy_over_the_terrace_site_eV": -0.984, "nearest_neighbours_A": "2 Re at 2.45, 2 Re at 2.57, 1 Re at 2.69", "distance_beyond_the_edge's_row_A": 2.19, "height_over_the_edge's_row_A": -0.07, "most_displaced_atom_of_the_slab": "Re, by 0.08 Å", "adatom's_Bader_charge_e": -0.16, "adatom's_Hirshfeld_moment_muB": 0.0, "change_in_the_work_function_eV": -0.03, "atoms_around_the_adatom_A": "Ni 0.00 0.00 0.00; Re 1.45 -0.10 -1.97; Re -1.45 -0.10 -1.97; Re -1.37 -2.14 -0.40; Re 1.37 -2.14 -0.40; Re 0.00 2.20 -1.55; Re 0.00 -2.45 -2.59; Re 2.75 2.23 -1.61; Re -2.75 2.23 -1.61; Re 0.00 1.12 -3.97"}, "saddle along the step's foot": {"energy_over_the_terrace_site_eV": -0.017, "nearest_neighbours_A": "1 Re at 2.30, 1 Re at 2.55, 2 Re at 2.74", "distance_beyond_the_edge's_row_A": 2.66, "height_over_the_edge's_row_A": -0.09, "most_displaced_atom_of_the_slab": "Re, by 0.17 Å", "adatom's_Bader_charge_e": -0.08, "adatom's_Hirshfeld_moment_muB": 0.0, "change_in_the_work_function_eV": -0.05, "adatom's_rough_share_of_the_motion_along_the_path": 0.93, "atoms_around_the_adatom_A": "Ni 0.00 0.00 0.00; Re 0.00 -0.54 -2.24; Re 0.00 -2.50 -0.52; Re 1.37 1.75 -1.61; Re -1.37 1.75 -1.61; Re 2.75 -0.54 -2.04; Re -2.75 -0.54 -2.04; Re 2.74 -2.62 -0.49; Re -2.74 -2.62 -0.49; Re 1.38 -2.90 -2.69; Re -1.38 -2.90 -2.69"}}, "clean_surface": {"work_function_eV": {"r²SCAN+rVV10": 4.76, "PBEsol": 4.76, "RPBE": 4.5}}, "free_atom": {"moment_muB": {"r²SCAN+rVV10": 2.0, "PBEsol": 2.0, "RPBE": 2.0}}, "run_times": ["r²SCAN+rVV10 relaxation of a bulk metal in the DFT code (2 atoms): 15 s on 8 vCPUs (AMD EPYC).", "r²SCAN+rVV10 relaxation of a clean slab (108 atoms): 1,430 s on 16 vCPUs (Intel Xeon).", "search for sites and paths on the learned potential PET-OMat-S v1.0.0 (109 atoms): 266 s on 8 vCPUs (AMD EPYC).", "r²SCAN+rVV10 single points that steer the search in the DFT code, 7 runs (109 atoms): 19 to 39 s each on one H100.", "search for sites and paths on the learned potential PET-OMat-S v1.0.0, corrected to the DFT points so far, 2 runs (109 atoms): 352 to 402 s each on 8 vCPUs (AMD EPYC).", "r²SCAN+rVV10 points that settle a minimum, and its search for lower states, in the DFT code, 3 runs (109 atoms): 85 to 112 s each on one H100.", "r²SCAN+rVV10 points that settle a saddle, and its search for lower states, in the DFT code, 4 runs (109 atoms): 85 to 367 s each on one H100.", "r²SCAN+rVV10 single point of a clean slab, with the search for lower states, in the DFT code (108 atoms): 1,599 s on 16 vCPUs (AMD EPYC).", "r²SCAN+rVV10 states of a free atom in the DFT code (1 atoms): 150 s on 8 vCPUs (AMD EPYC).", "r²SCAN+rVV10 single points for the adatom's vibrations in the DFT code, 6 runs (109 atoms): 33 to 82 s each on one H100.", "PBEsol relaxation of a bulk metal in the DFT code (2 atoms): 9 s on 8 vCPUs (AMD EPYC).", "PBEsol relaxation of a clean slab, 2 runs (108 atoms): 100 to 880 s each on 16 vCPUs (Intel Xeon 6975P-C).", "PBEsol single point of a clean slab, with the search for lower states, in the DFT code (108 atoms): 758 s on 16 vCPUs (Intel Xeon).", "PBEsol states of a free atom in the DFT code (1 atoms): 58 s on 8 vCPUs (AMD EPYC).", "PBEsol points that settle a minimum, and its search for lower states, in the DFT code, 3 runs (109 atoms): 37 to 49 s each on one H100.", "PBEsol points that settle a saddle, and its search for lower states, in the DFT code, 4 runs (109 atoms): 50 to 60 s each on one H100.", "RPBE relaxation of a bulk metal in the DFT code (2 atoms): 8 s on 8 vCPUs (AMD EPYC).", "RPBE relaxation of a clean slab, 2 runs (108 atoms): 94 to 1,008 s each on 16 vCPUs (Intel Xeon, Intel Xeon 6975P-C).", "RPBE single point of a clean slab, with the search for lower states, in the DFT code (108 atoms): 627 s on 16 vCPUs (Intel Xeon).", "RPBE states of a free atom in the DFT code (1 atoms): 18 s on 8 vCPUs (AMD EPYC).", "RPBE points that settle a minimum, and its search for lower states, in the DFT code, 3 runs (109 atoms): 39 to 47 s each on one H100.", "RPBE points that settle a saddle, and its search for lower states, in the DFT code, 4 runs (109 atoms): 61 to 166 s each on one H100."]}